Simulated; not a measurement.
{"formula": "CuSiF6", "space_group": "P-1", "property": "electronic permittivity and Born charges", "method": {"name": "HSE06 perturbation theory, with the ions held, on the structure from r²SCAN, in its magnetic order", "program": "dft", "known_error": "In our tests of HSE06 on 15 magnetic insulators, beside four in which it gave no value or didn't finish, the electronic permittivity was typically 6% from the measured one, and no crystal's mean error was much over 10%, except in two compounds of Eu, whose values were 20 and 51% too high."}, "notes": ["The indices and the reflectance, at normal incidence, hold well below the gap and above the vibrations, and the polarisability is by Clausius and Mossotti's relation. A single permittivity is a mean over directions, and the single index and the reflectance follow from the mean electronic permittivity. The principal indices are listed lowest first, and the birefringence is their spread.", "Tensors have x along a and y in the plane of a and b, and a Born tensor is that of the atom at its site's listed position, with a row for each direction of the field. An element's sites are numbered in the structure's order.", "The structure's stability wasn't tested in HSE06.", "The remaining notes are on the crystal's structure and ground state.", "r²SCAN can choose the wrong magnetic order, or give one to a crystal that really has none."], "caution": "Some of these results are doubtful; see the notes after them.", "structure": {"cell": {"a": 4.728, "b": 4.881, "c": 5.023, "alpha": 63.03, "beta": 89.78, "gamma": 61.38}, "sites": [["Cu", "1a", 0, 0, 0], ["Si", "1f", 0.5, 0, 0.5], ["F", "2i", 0.1499, 0.1227, 0.262], ["F", "2i", 0.2635, 0.1268, 0.7298], ["F", "2i", 0.4191, 0.4184, 0.2871]], "relaxed_in": "r²SCAN", "starting_structure": "a calculated one from the Alexandria database"}, "values": {"electronic_permittivity": 2.12, "refractive_index": 1.45, "principal_refractive_indices": [1.426, 1.465, 1.472], "birefringence": 0.047, "reflectance_below_the_gap": 0.034, "electronic_polarisability_Å3_per_formula_unit": 5.65, "electronic_permittivity_tensor": [[2.14, 0.02, -0.02], [0.02, 2.07, 0.05], [-0.02, 0.05, 2.14]], "born_charges_e": [{"site": "Cu", "mean": 2.25, "tensor": [[2.31, 0.17, -0.04], [-0.04, 2.12, 0.15], [-0.05, 0.15, 2.32]]}, {"site": "Si", "mean": 3.79, "tensor": [[3.87, -0.43, 0.01], [0.33, 3.6, 0.18], [0.09, 0.18, 3.89]]}, {"site": "F1", "mean": -1.01, "tensor": [[-1.21, -0.17, -0.49], [-0.27, -0.77, -0.24], [-0.51, -0.21, -1.07]]}, {"site": "F2", "mean": -1.01, "tensor": [[-1.11, 0.33, 0.45], [0.24, -0.88, -0.29], [0.43, -0.32, -1.05]]}, {"site": "F3", "mean": -0.99, "tensor": [[-0.78, -0.03, 0.06], [-0.11, -1.21, 0.37], [0.06, 0.37, -0.99]]}]}, "ground_state": {"method": "r²SCAN", "program": "dft", "energy_above_hull_meV_per_atom": 2, "magnetic_order": "ferromagnetic", "kind_of_order_is_decided_in_this_method": false}, "notes_on_the_results": {"notes": ["Where the gap without exact exchange is narrow or closed, as it is here, HSE06's electronic permittivity can be far off.", "The remaining notes are on the crystal's structure and ground state.", "The crystal's relaxation began in space group R-3 with 8 atoms in the primitive cell, and didn't keep that symmetry.", "The magnetic order is undecided, since the lowest states are too close to rank with confidence.", "The gap depends on the order: in r²SCAN and on the same k-points, another state, with opposed spins and no net moment, has a gap that is 0.09 eV wider.", "Without a U, the gap in r²SCAN of a compound with moments on an open d shell can be several times too narrow."]}, "run_times": {"this_property": ["HSE06 single point (8 atoms, 5×5×5 k-mesh, spin-polarised): 46 s on 16 vCPUs (Intel Xeon).", "HSE06 DFPT permittivity and Born charges with their ground state (8 atoms, 5×5×5 k-mesh, further k-points of its own for the field's response, spin-polarised): 2.4 min on 16 vCPUs (AMD EPYC).", "Together these used 50 vCPU-minutes."]}}